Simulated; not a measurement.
{"formula": "CuIr2Te4", "space_group": "Fd-3m", "property": "band gap", "method": {"name": "HSE06, without phonons or spin–orbit coupling", "program": "dft", "known_error": "In our tests HSE06 closed several narrow gaps, of up to 0.3 eV, and an optical one of 0.75 eV. A zero can also be false where the real crystal has a lower symmetry."}, "notes": ["The calculation keeps the crystal's symmetry, so it could miss a gap that needs orbitals or charges to order, or atoms to pair."], "caution": "The crystal's structure or ground state is in some doubt; see the notes after the results.", "values": {"band_gap_eV": 0.0, "band_gap_with_spin_orbit_eV": null}, "structure": {"origin_choice": 2, "cell": {"a": 11.063}, "sites": [["Cu", "8a", 0.125, 0.125, 0.125], ["Ir", "16d", 0.5, 0.5, 0.5], ["Te", "32e", 0.2602, 0.2602, 0.2602]], "relaxed_in": "r²SCAN", "starting_structure": "a calculated one from the Open Quantum Materials Database"}, "ground_state": {"method": "r²SCAN", "program": "dft", "energy_above_hull_meV_per_atom": 7, "band_gap_eV": 0.0, "band_gap_with_spin_orbit_eV": 0.0, "magnetic_order": "none"}, "notes_on_the_results": {"notes": ["HSE06 with spin–orbit coupling wasn't run, since so plain a metal would have no gap with it either.", "The remaining notes are on the crystal's structure and ground state.", "Spin–orbit coupling takes the ground state's density of states at the Fermi level from 0.59 to 0.34 per eV per atom. So large a change may come from a sharp peak, and is then unreliable."]}, "run_times": {"this_property": ["HSE06 single point with band energies (14 atoms, 4×4×4 k-mesh, bands at 3 k-points): 66 s on 16 vCPUs (Intel Xeon).", "HSE06 single point (14 atoms, 4×4×4 k-mesh): 43 s on 16 vCPUs (Intel Xeon).", "Together these used 29 vCPU-minutes."]}}